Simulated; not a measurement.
{"formula": "Pd7AuGa2", "space_group": "I4/mmm", "property": "plasma frequency and Fermi velocity", "method": {"name": "r²SCAN", "program": "The DFT code and BoltzTraP2 26.3.1", "known_error": "In our tests on 28 metals, its plasma frequencies missed the measured ones by 13% in the median and were mostly too high, most of all in the magnets Fe and FeSn, at 1.7 and 2.6 times the measured."}, "notes": ["BoltzTraP2 interpolated the bands from 918 irreducible k-points. The sums over the Fermi surface are at 300 K, without spin–orbit coupling. The plasma frequency is Drude's, unscreened. All electrons are taken to have one mean free path λ, which isn't calculated. Correlations that make electrons heavier are left out."], "values": {"plasma_frequency_eV": 5.12, "rms_fermi_velocity_1e5_m_per_s": 6.61, "resistivity_times_mean_free_path_1e-16_ohm_m2": 14.0, "lowest_plasma_frequency_eV": 4.44, "highest_plasma_frequency_eV": 5.42, "resistivity_times_mean_free_path_along_best_axis_1e-16_ohm_m2": 12.6, "resistivity_times_mean_free_path_along_worst_axis_1e-16_ohm_m2": 18.1}, "structure": {"cell": {"a": 4.048, "c": 19.54}, "sites": [["Pd", "2a", 0, 0, 0], ["Pd", "4d", 0, 0.5, 0.25], ["Pd", "8g", 0, 0.5, 0.1005], ["Au", "2b", 0, 0, 0.5], ["Ga", "4e", 0, 0, 0.1741]], "relaxed_in": "r²SCAN", "starting_structure": "a calculated one from the Alexandria database"}, "ground_state": {"method": "r²SCAN", "program": "dft", "energy_above_hull_meV_per_atom": 70, "magnetic_order": "none"}, "notes_on_the_results": {"notes": ["The plasma frequency is 5.42 eV in the ab plane and 4.44 along c, with a root mean square of 5.12. On their own k-mesh, these sums have 0.37 states per eV and atom at the Fermi level.", "The resistivity times λ is 12.6 × 10⁻¹⁶ Ω m² in the ab plane and 18.1 along c, with a harmonic mean of 14.0."]}, "run_times": {"this_property": ["r²SCAN single point with band energies (10 atoms, 288 k-points, bands at 60 k-points): 31 s on 4 vCPUs (Intel Xeon).", "r²SCAN single point with band energies, 6 runs (10 atoms, 288 k-points): from 17 s (bands at 157 k-points) to 57 s (bands at 918 k-points) on 16 vCPUs (Intel Xeon), summing to 2.7 min.", "BoltzTraP2, band interpolation and Boltzmann transport, 4 runs (10 atoms, 7 bands): from 10 s (302 irreducible k-points) to 17 s (918 irreducible k-points) on 4 vCPUs (AMD EPYC), summing to 51 s.", "Together these used 49 vCPU-minutes."]}}